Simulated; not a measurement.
{"formula": "La3Au2Sn4", "space_group": "C2/m", "property": "relaxed structure and formation energy", "method": {"name": "r²SCAN", "program": "our DFT code", "known_error": "On alloys and other crystals with few anions or none in our tests, it missed measured formation enthalpies by 0.05 eV per atom and volumes by 1.5% on average. Its competing phases and elements may have used any of our builds. Put on one zero, their energies agreed within 0.13 meV per atom in nine of ten, but about one magnetic run in fifty ended in another state."}, "notes": ["The values with spin–orbit coupling rest on a further run, with no atom moved. All the others leave it out. In our tests on six compounds, our DFT code and VASP differed by 0.01 eV per atom on average in the coupling's effect on the formation energy.", "The hull is built from a list of measured and predicted phases of these elements, in the same method. Most of those were relaxed by a learned potential and then loosely by DFT, which in a few left the potential's cell as it was.", "In our tests the cohesive energies of 22 transition metals missed by 0.4 eV per atom on average, and a compound carries its elements' errors in proportion.", "The states at the Fermi level are averaged over about 0.1 eV.", "A label such as La1 counts that element's sites, in the structure's order.", "The formation energy is relative to double hcp La, fcc Au and grey Sn.", "Our list of phases has no other structure of this formula, so none was compared.", "r²SCAN puts grey tin, the reference for Sn, about 0.1 eV per atom too far below white tin, the metal (against the real difference in Mehl et al., arXiv:2010.07168). So a metal's formation energy can be about 0.1 eV too high for each Sn atom, as our fit to measured intermetallics also finds, with a wide scatter. That changes its energy above the hull only where elemental Sn is a competing phase."], "structure": {"cell": {"a": 12.104, "b": 4.705, "c": 9.147, "beta": 102.99}, "sites": [["La", "2a", 0, 0, 0], ["La", "4i", 0.3406, 0, 0.3347], ["Au", "4i", 0.4194, 0, 0.7411], ["Sn", "4i", 0.0772, 0, 0.4014], ["Sn", "4i", 0.2708, 0, 0.9211]], "relaxed_in": "r²SCAN", "before_relaxation": {"source": "a guess, made by putting other elements into a known structure and scaling its cell", "space_group": "C2/m", "cell": {"a": 12.144, "b": 4.667, "c": 9.122, "beta": 100.31}, "sites": [["La", "2a", 0, 0, 0], ["La", "4i", 0.3361, 0, 0.3318], ["Au", "4i", 0.3903, 0, 0.7217], ["Sn", "4i", 0.0606, 0, 0.3932], ["Sn", "4i", 0.2786, 0, 0.9469]]}}, "values": {"formation_energy_eV_per_atom": -0.86, "energy_above_hull_meV_per_atom": 19, "cohesive_energy_eV_per_atom": 4.38, "band_gap_eV": 0.0, "states_at_fermi_level_per_eV_per_atom": 0.52, "unenhanced_sommerfeld_coefficient_mJ_per_K2_per_mol_of_atoms": 1.24, "density_g_per_cm3": 8.41, "volume_Å3_per_atom": 28.2, "magnetic_order": "none", "formation_energy_with_spin_orbit_eV_per_atom": -0.872, "band_gap_with_spin_orbit_eV": 0.0, "states_at_fermi_level_with_spin_orbit_per_eV_per_atom": 0.52, "dimensions_of_bonding": 3, "is_polar": false, "nearest_neighbours_Å": {"Au–Sn": 2.69, "La–Au": 3.14}, "neighbours": {"La1": "4 Au at 3.32 Å and 8 Sn (2 at 3.51 and 6 at 3.58 Å)", "La2": "2 Au at 3.14 and 3.62 Å and 8 Sn at 3.36 to 3.69 Å", "Au": "3 Sn (2 at 2.69 and 1 at 2.70 Å) and 4 La (1 at 3.14, 2 at 3.32 and 1 at 3.62 Å)", "Sn1": "2 Au at 2.69 Å, 1 Sn at 2.87 Å and 6 La at 3.36 to 3.65 Å", "Sn2": "1 Au at 2.70 Å, 2 Sn at 2.86 Å and 6 La at 3.38 to 3.69 Å"}, "lowest_mixture_of_other_formulas": [{"formula": "LaAuSn", "space_group": "P6_3mc", "share_of_atoms": 0.667, "formation_energy_eV_per_atom": -0.956, "structure_is_from": "the Materials Project"}, {"formula": "La3Sn5", "space_group": "Fdd2", "share_of_atoms": 0.178, "formation_energy_eV_per_atom": -0.801, "structure_is_by_analogy": true}, {"formula": "La2Sn5", "space_group": "Cmmm", "share_of_atoms": 0.156, "formation_energy_eV_per_atom": -0.641, "structure_is_from": "the Materials Project"}], "energy_above_that_mixture_meV_per_atom": 19}, "notes_on_the_results": {"notes": ["DFT reaches this structure both by itself and after a learned potential has taken the relaxation's first steps. No distortion of lower symmetry was looked for, except any that an order of spins or orbitals brings, so the crystal may be unstable against one.", "No lower state came from starting with parallel or opposed spins."]}, "run_times": {"relaxation_and_ground_state": ["The learned potential PET-MAD, first guess at the structure, which DFT may not use (9 atoms): 13 s on 4 vCPUs (AMD EPYC).", "Our DFT code, r²SCAN single point, 5 runs (9 atoms): from 12 s (162 k-points, light settings) to 24 s (50 k-points, spin-polarised) on 4 vCPUs (AMD EPYC), summing to 83 s.", "Our DFT code, r²SCAN single point, 9 runs: from 9 s (9 atoms, 162 k-points, spin-polarised, light settings) to 29 s (18 atoms, 90 k-points, spin-polarised, light settings) on 16 vCPUs (AMD EPYC), summing to 2.4 min.", "Our DFT code, r²SCAN relaxation, 2 runs (9 atoms): 14 s (60 k-points, 7 steps) and 16 s (180 k-points, 6 steps) on 16 vCPUs.", "Our DFT code, r²SCAN single point with band energies (9 atoms, 200 k-points, bands at 252 k-points): 17 s on 16 vCPUs (AMD EPYC).", "Our DFT code, r²SCAN single point with density of states (9 atoms, 100 k-points, 800-point k-mesh for the density of states): 14 s on 16 vCPUs (AMD EPYC).", "Our DFT code, r²SCAN+SOC single point with density of states (9 atoms, 100 k-points, 800-point k-mesh for the density of states): 57 s on 16 vCPUs (AMD EPYC).", "Together these used 77 vCPU-minutes."]}}